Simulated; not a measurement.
{"series": "Ge on P's site in different crystals, at a charge of −1, as a scatterer of heat", "what_changes": "the host, in order of its own conductivity", "about": "These values are gathered from the members' own records, and the series may have further members that aren't given here. A pair of members is compared in the methods that have both. The methods disagree on it if two put it in opposite orders, each by more than any stated margin, and it's otherwise too close to tell if one is within that margin. Signs are counted likewise. A percentage is null where the mean size is within the margin. Agreement between methods doesn't show that they're right.", "quantities": [{"quantity": "the thermal resistivity that 1e20 defects per cm³ add at 300 K, in m K/kW", "methods_and_checks": ["Each value is from VASP's force constants in that method, our T-matrix for one defect, and phono3py's Boltzmann equation, with our own sum over the three lowest branches. HSE06 and PBEsol take part of their force constants from r²SCAN, so the three aren't independent. Scattering by free carriers is left out, and for dopants that give them the measured added resistivity is typically four times r²SCAN's. For other impurities r²SCAN's is typically off by a factor of 1.6, either way. Both missed our pass mark of 1.5. Defects nearly always lower the conductivity, so the tally of signs says little here."], "members": [{"member": "InP", "r²SCAN": 11.6, "HSE06": 10.1, "PBEsol": 13.8}, {"member": "GaP", "r²SCAN": 6.98, "HSE06": 6.71, "PBEsol": 8.03}, {"member": "AlP", "r²SCAN": 7.53, "HSE06": 7.51, "PBEsol": 8.37}, {"member": "BP", "r²SCAN": 3.23, "HSE06": 3.08, "PBEsol": 3.27}], "agreement": {"all methods": {"on_each_member's_sign": {"agree": 4, "disagree": 0}, "on_each_pair's_order": {"agree": 6, "disagree": 0}}, "HSE06 against r²SCAN": {"on_each_member's_sign": {"agree": 4, "disagree": 0}, "on_each_pair's_order": {"agree": 6, "disagree": 0}, "mean_difference": -0.485, "mean_absolute_difference_as_percent_of_the_mean_size": 6.6, "mean_absolute_difference_in_changes_between_members_as_percent_of_their_mean_size": 17.8}, "PBEsol against r²SCAN": {"on_each_member's_sign": {"agree": 4, "disagree": 0}, "on_each_pair's_order": {"agree": 6, "disagree": 0}, "mean_difference": 1.03, "mean_absolute_difference_as_percent_of_the_mean_size": 14.1, "mean_absolute_difference_in_changes_between_members_as_percent_of_their_mean_size": 26.1}}}, {"quantity": "the fall in the conductivity, as a mean over directions, at 300 K with 1e20 defects per cm³, in per cent", "methods_and_checks": ["Each value is from VASP's force constants in that method, our T-matrix for one defect, and phono3py's Boltzmann equation, with our own sum over the three lowest branches. HSE06 and PBEsol take part of their force constants from r²SCAN, so the three aren't independent. Scattering by free carriers is left out, and for dopants that give them the measured added resistivity is typically four times r²SCAN's. For other impurities r²SCAN's is typically off by a factor of 1.6, either way. Both missed our pass mark of 1.5. Defects nearly always lower the conductivity, so the tally of signs says little here."], "members": [{"member": "InP", "r²SCAN": 42.4, "HSE06": 41.5, "PBEsol": 42.0}, {"member": "GaP", "r²SCAN": 41.7, "HSE06": 43.1, "PBEsol": 44.1}, {"member": "AlP", "r²SCAN": 44.7, "HSE06": 44.6, "PBEsol": 41.4}, {"member": "BP", "r²SCAN": 59.3, "HSE06": 61.2, "PBEsol": 60.9}], "agreement": {"margin": 1.0, "all methods": {"on_each_member's_sign": {"agree": 4, "disagree": 0}, "on_each_pair's_order": {"agree": 3, "disagree": 1, "too_close_to_tell": 2}}, "HSE06 against r²SCAN": {"on_each_member's_sign": {"agree": 4, "disagree": 0}, "on_each_pair's_order": {"agree": 5, "disagree": 0, "too_close_to_tell": 1}, "mean_difference": 0.575, "mean_absolute_difference_as_percent_of_the_mean_size": 2.3, "mean_absolute_difference_in_changes_between_members_as_percent_of_their_mean_size": 18.0}, "PBEsol against r²SCAN": {"on_each_member's_sign": {"agree": 4, "disagree": 0}, "on_each_pair's_order": {"agree": 3, "disagree": 1, "too_close_to_tell": 2}, "mean_difference": 0.075, "mean_absolute_difference_as_percent_of_the_mean_size": 4.1, "mean_absolute_difference_in_changes_between_members_as_percent_of_their_mean_size": 34.7}}}, {"quantity": "the guest's mean stiffness against being moved alone, as a change in per cent from that of the atom that it replaces", "methods_and_checks": ["Each value is from VASP's force constants in that method, our T-matrix for one defect, and phono3py's Boltzmann equation, with our own sum over the three lowest branches. HSE06 and PBEsol take part of their force constants from r²SCAN, so the three aren't independent. Scattering by free carriers is left out, and for dopants that give them the measured added resistivity is typically four times r²SCAN's. For other impurities r²SCAN's is typically off by a factor of 1.6, either way. Both missed our pass mark of 1.5."], "members": [{"member": "InP", "r²SCAN": 6.0, "HSE06": 6.0, "PBEsol": 5.0}, {"member": "GaP", "r²SCAN": 6.0, "HSE06": 5.0, "PBEsol": 4.0}, {"member": "AlP", "r²SCAN": 3.0, "HSE06": 3.0, "PBEsol": 2.0}, {"member": "BP", "r²SCAN": -10.0, "HSE06": -12.0, "PBEsol": -12.0}], "agreement": {"margin": 2.0, "all methods": {"on_each_member's_sign": {"agree": 3, "disagree": 0, "too_close_to_tell": 1}, "on_each_pair's_order": {"agree": 4, "disagree": 0, "too_close_to_tell": 2}}, "HSE06 against r²SCAN": {"on_each_member's_sign": {"agree": 4, "disagree": 0}, "on_each_pair's_order": {"agree": 4, "disagree": 0, "too_close_to_tell": 2}, "mean_difference": -0.75, "mean_absolute_difference_as_percent_of_the_mean_size": 12.0, "mean_absolute_difference_in_changes_between_members_as_percent_of_their_mean_size": 13.7}, "PBEsol against r²SCAN": {"on_each_member's_sign": {"agree": 3, "disagree": 0, "too_close_to_tell": 1}, "on_each_pair's_order": {"agree": 4, "disagree": 0, "too_close_to_tell": 2}, "mean_difference": -1.5, "mean_absolute_difference_as_percent_of_the_mean_size": 24.0, "mean_absolute_difference_in_changes_between_members_as_percent_of_their_mean_size": 7.8}}}]}